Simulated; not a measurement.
{"formula": "AlWO4", "space_group": "Cmmm", "property": "phonon spectrum", "method": {"name": "harmonic phonons by finite displacements in r²SCAN+U", "program": "The DFT code for the forces and phonopy 4.13 for the dynamical matrices, with our own scripts for the force constants, their interpolation and the sums", "known_error": "In our tests of r²SCAN on magnetic insulators, mostly with a U, the highest optical frequency at Γ, without any longitudinal shift, was typically 1% from the measured one and at worst 35% (17 crystals), and the entropy, which lacks the spins' part, up to 22% too low (4). Those tests had phonopy's usual interpolation, and not this one, which hasn't been tested against measurement. It's least sure for the softest sound waves, which it can make too stiff or too soft, and so for the displacements, above all in layers, chains or molecules."}, "notes": ["The force constants are from frozen waves at 10 distinct wavevectors, on a superlattice that is at least 10 Å across.", "Its magnetic state has less symmetry than its space group, as has any distortion that comes with it, which can split modes, and where it makes two kinds of one named point, the softer is listed.", "The LO–TO splitting is from Born charges and ε∞ found by perturbation theory with PBEsol+U, on the crystal as relaxed in PBEsol+U, with a U of 6.2 eV on W, so the longitudinal modes and the highest frequency are less sure than the rest.", "The sums over the modes are given whether or not the crystal survives to each temperature, and leave out anharmonicity, thermal expansion and the spins' part.", "An instability between the calculated wavevectors could be missed, as could a weak one to a uniform strain.", "The Debye temperature is that of a Debye spectrum with the same mean frequency, and can lie far from the usual one, which rests on the sound waves.", "Wavevectors q are in the reciprocal axes of the conventional cell.", "The values leave out spin–orbit coupling.", "The remaining notes are on the crystal's structure and ground state.", "A measured crystal that otherwise matches it is reported with a distortion to a lower symmetry, which the calculated one lacks.", "The gap in r²SCAN+U may be too narrow, but a U on Mo or W can also open a gap in a crystal that is really a metal.", "The magnetic orders were compared without spin–orbit coupling, which is strong on W, and can change which is lowest.", "r²SCAN+U can choose the wrong magnetic order, or give one to a crystal that really has none.", "A U can give moments to a compound with one d electron that really has none, as it does the metal SrVO₃, and VO₂, whose ions really pair."], "caution": "The crystal's structure or ground state is in some doubt; see the notes after the results.", "values": {"has_imaginary_modes": false, "highest_frequency_cm-1": 887, "optical_frequencies_at_gamma_cm-1": [170, 170, 229, 333, 398, 398, 429, 457, 476, 571, 576, 578, 629, 702, 876], "frequencies_at_zone_boundary_cm-1": {"q = (1/2, 1/2, 1/2)": [26, 125, 148, 266, 311, 319, 337, 358, 416, 458, 486, 498, 503, 564, 640, 699, 746, 772], "q = (1, 0, 0)": [81, 84, 111, 220, 294, 314, 347, 360, 399, 433, 484, 506, 534, 564, 588, 714, 766, 881], "q = (1/2, 1/2, 0)": [83, 146, 183, 227, 236, 282, 322, 363, 420, 429, 462, 536, 542, 589, 619, 666, 865, 870], "q = (1, 0, 1/2)": [113, 125, 182, 213, 258, 307, 338, 349, 404, 410, 478, 523, 540, 564, 568, 675, 684, 843], "q = (0, 0, 1/2)": [126, 144, 171, 298, 340, 352, 363, 368, 382, 456, 466, 484, 508, 525, 673, 689, 690, 810]}, "dispersion_cm-1": {"(ζ, 0, 0)": {"ζ = 0": [0, 0, 0, 170, 171, 333, 367, 397, 398, 457, 476, 485, 571, 576, 629, 702, 859, 876], "ζ = 1/4*": [44, 55, 114, 189, 189, 336, 352, 359, 435, 441, 478, 494, 565, 578, 624, 701, 863, 873], "ζ = 1/2*": [79, 80, 174, 222, 233, 327, 329, 344, 412, 455, 484, 513, 550, 582, 610, 702, 829, 885], "ζ = 3/4*": [82, 103, 141, 224, 282, 301, 354, 363, 375, 452, 500, 513, 538, 575, 586, 709, 783, 884], "ζ = 1": [81, 84, 111, 220, 294, 314, 347, 360, 399, 433, 484, 506, 534, 564, 588, 714, 766, 881]}, "(0, ζ, 0)": {"ζ = 0": [0, 0, 0, 170, 171, 229, 353, 397, 398, 429, 476, 549, 571, 576, 578, 629, 846, 876], "ζ = 1/4*": [42, 56, 97, 171, 188, 246, 334, 397, 404, 425, 483, 541, 561, 575, 585, 639, 838, 880], "ζ = 1/2*": [70, 82, 164, 188, 229, 286, 298, 397, 405, 418, 495, 525, 549, 567, 589, 665, 814, 886], "ζ = 3/4*": [82, 82, 146, 212, 273, 302, 328, 376, 398, 429, 493, 511, 539, 563, 588, 698, 782, 884], "ζ = 1": [81, 84, 111, 220, 294, 314, 347, 360, 399, 433, 484, 506, 534, 564, 588, 714, 766, 881]}, "(0, 0, ζ)": {"ζ = 0": [0, 0, 0, 171, 202, 229, 333, 398, 429, 457, 476, 529, 576, 578, 629, 702, 750, 876], "ζ = 1/8*": [64, 66, 90, 190, 241, 246, 330, 411, 413, 450, 469, 524, 565, 573, 632, 702, 737, 870], "ζ = 1/4*": [114, 115, 142, 236, 286, 326, 328, 371, 432, 444, 445, 511, 539, 559, 644, 698, 711, 852], "ζ = 3/8*": [130, 151, 152, 294, 321, 333, 343, 405, 407, 407, 472, 491, 517, 537, 662, 692, 694, 825], "ζ = 1/2": [126, 144, 171, 298, 340, 352, 363, 368, 382, 456, 466, 484, 508, 525, 673, 689, 690, 810]}}, "density_of_states": {"bin_width_cm-1": 50, "percent_of_modes": [0, 4, 8, 4, 4, 7, 10, 9, 8, 8, 9, 7, 4, 5, 3, 2, 4, 3]}, "mean_frequency_cm-1": 430, "mean_frequency_by_element_cm-1": {"Al": 394, "W": 174, "O": 503}, "debye_temperature_of_the_mean_frequency_K": 825, "widest_gap_cm-1": 0, "zero_point_energy_meV_per_atom": 79.9, "vibrational_free_energy_meV_per_atom": {"50 K": 80, "100 K": 79, "200 K": 73, "298 K": 60, "600 K": -11, "1000 K": -160}, "vibrational_entropy_J_per_K_mol_atoms": {"50 K": 0.8, "100 K": 3.1, "200 K": 9.2, "298 K": 15.2, "600 K": 29.4, "1000 K": 41.3}, "isochoric_heat_capacity_J_per_K_mol_atoms": {"50 K": 1.8, "100 K": 5.4, "200 K": 12.7, "298 K": 17.4, "600 K": 22.5, "1000 K": 24.0}, "isochoric_specific_heat_at_298_K_J_per_g_K": 0.379, "mean_on_site_force_constant_N_per_m": {"Al": 271, "W": 535, "O": 272}, "rms_displacement_along_one_axis_at_298_K_Å": {"Al": 0.061, "W": 0.055, "O": 0.067}, "rms_displacement_along_one_axis_at_0_K_Å": {"Al": 0.043, "W": 0.027, "O": 0.051}, "rms_displacement_by_axis_at_298_K_Å": {"Al": {"a": 0.061, "b": 0.065, "c": 0.058}, "W": {"a": 0.046, "b": 0.051, "c": 0.066}, "O": {"a": 0.066, "b": 0.071, "c": 0.064}}}, "structure": {"cell": {"a": 6.304, "b": 6.469, "c": 2.96}, "sites": [["Al", "2a", 0, 0, 0], ["W", "2c", 0.5, 0, 0.5], ["O", "4h", 0.1973, 0, 0.5], ["O", "4i", 0, 0.2906, 0]], "relaxed_in": "r²SCAN+U (U = 3 eV on W)", "starting_structure": "a calculated one from the Materials Project"}, "ground_state": {"method": "r²SCAN+U", "program": "dft", "energy_above_hull_meV_per_atom": 7, "magnetic_order": "antiferromagnetic"}, "notes_on_the_results": {"notes": ["For the interpolation, each force constant, apart from the dipoles' part, which is summed by Ewald's method, is shared among its pair's periodic images, with weights that fall as the seventh power of their distance, and the shares are then adjusted to meet Born and Huang's conditions of rotational invariance and zero stress. That leaves the modes at the superlattice's own wavevectors as they were calculated.", "The optical frequencies at Γ are without the shift of the longitudinal modes, which takes none above the highest.", "The zone's boundary is listed only where a wave doubles the cell. The softest mode there has 78% of its kinetic energy on W and 13% on O.", "The spectrum has no gap wider than 6 cm⁻¹.", "The forces are those of its calculated antiferromagnetic order at 0 K.", "The dispersion's lines are in the reciprocal axes of the conventional cell, and run from Γ up to the wave that doubles the primitive cell. A point with * is interpolated, which is least sure for the lowest branches, and can make a real mode imaginary, or an imaginary one real. At ζ = 0 the longitudinal modes have their shift for that direction. The moments make some equivalent directions unlike. Each line is only one of those, and its indices don't say which.", "The remaining notes are on the crystal's structure and ground state.", "The crystal lies 7 meV per atom above another structure of this formula, a measured one (COD 1544388) in space group C2/m.", "A U works against bonds between atoms of Mo or W, and favours moments in their place. In this crystal, atoms of Mo or W have moments, and their polyhedra share edges or faces. Not all such neighbours really bond. But if these do, their moments, their couplings and the gap may be false, and a form with shorter bonds may be more stable. An oxide may also seem much more stable than it is: of 36 with such moments, the U lowered the energy above the hull in 28, and by over 100 meV per atom in 11."]}, "run_times": {"this_property": ["r²SCAN+U single point, 79 runs (spin-polarised): from 7 s (12 atoms, 216 k-points) to 48 s (48 atoms, 54 k-points) on 16 vCPUs (AMD EPYC), summing to 30 min.", "PBEsol+U single point, 5 runs (12 atoms, spin-polarised): from 6 s (72 k-points) to 15 s (288 k-points) on 4 vCPUs (AMD EPYC), summing to 40 s.", "PBEsol+U search for the lowest filling of the orbitals, 2 runs (12 atoms, 36 k-points, spin-polarised, light settings): 3 to 20 s each on 4 vCPUs (AMD EPYC).", "PBEsol+U relaxation (12 atoms, 72 k-points, spin-polarised, 6 steps): 13 s on 4 vCPUs (AMD EPYC).", "PBEsol+U single point with band energies, 2 runs (12 atoms, 288 k-points, spin-polarised): 6 s (bands at 37 k-points) and 10 s (bands at 141 k-points) on 16 vCPUs (AMD EPYC).", "PBEsol+U single point with band energies (12 atoms, 288 k-points, bands at 15 k-points, spin-polarised): 14 s on 4 vCPUs (AMD EPYC).", "PBEsol+U DFPT permittivity and Born charges with their ground state (12 atoms, 120 k-points, spin-polarised): 56 s on 16 vCPUs (AMD EPYC).", "phonopy, phonon spectrum and thermal properties from given force constants (6 atoms): 3 s on 4 vCPUs (AMD EPYC).", "phonopy, phonon spectrum and thermal properties from given force constants (6 atoms): 12 s on 1 vCPU (Intel Xeon).", "phonopy, phonon density of states from given force constants (6 atoms): 5 s on 1 vCPU (Intel Xeon).", "phonopy, phonon dispersion from given force constants (6 atoms): 1 s on 1 vCPU (Intel Xeon).", "Together these used 8.5 vCPU-hours."]}}